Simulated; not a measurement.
{"formula": "MgPdSb", "space_group": "F-43m", "property": "relaxed structure and formation energy", "method": {"name": "r²SCAN", "program": "dft", "known_error": "On compounds other than oxides and halides in our tests, it missed measured formation enthalpies by 0.06 eV per atom and volumes by 1.6% on average."}, "notes": ["A learned potential took the relaxation's first steps, and DFT finished it. No distortion of lower symmetry was looked for, except any that an order of spins or orbitals brings, so the crystal may be unstable against one.", "The values with spin–orbit coupling rest on a further run, with no atom moved. All the others leave it out.", "The hull is built from a list of measured and predicted phases of these elements, in the same method. Most of those were relaxed by a learned potential and then loosely by DFT, which in a few left the potential's cell as it was.", "In our tests the cohesive energies of 22 transition metals missed by 0.4 eV per atom on average, and a compound carries its elements' errors in proportion.", "The states at the Fermi level are averaged over about 0.1 eV."], "values": {"formation_energy_eV_per_atom": -0.668, "energy_above_hull_meV_per_atom": 0, "cohesive_energy_eV_per_atom": 3.45, "band_gap_eV": 0.0, "states_at_fermi_level_per_eV_per_atom": 0.4, "unenhanced_sommerfeld_coefficient_mJ_per_K2_per_mol_of_atoms": 0.95, "density_g_per_cm3": 6.72, "volume_Å3_per_atom": 20.79, "magnetic_order": "none", "formation_energy_with_spin_orbit_eV_per_atom": -0.664, "band_gap_with_spin_orbit_eV": 0.0, "states_at_fermi_level_with_spin_orbit_per_eV_per_atom": 0.39, "dimensions_of_bonding": 3, "is_polar": false, "nearest_neighbours_Å": {"Mg–Pd": 2.73, "Pd–Sb": 2.73}, "neighbours": {"Mg": "4 Pd at 2.73 Å and 6 Sb at 3.15 Å", "Pd": "4 Mg at 2.73 Å and 4 Sb at 2.73 Å", "Sb": "4 Pd at 2.73 Å and 6 Mg at 3.15 Å"}, "lowest_mixture_of_other_formulas": [{"formula": "Mg4Pd5Sb4", "space_group": "R3m", "share_of_atoms": 0.833, "formation_energy_eV_per_atom": -0.644, "structure_is_from": "OQMD"}, {"formula": "Mg3Sb2", "space_group": "Ia-3", "share_of_atoms": 0.128, "formation_energy_eV_per_atom": -0.517, "structure_is_from": "the Materials Project"}, {"formula": "PdSb2", "space_group": "Pa-3", "share_of_atoms": 0.038, "formation_energy_eV_per_atom": -0.344, "structure_is_from": "the Materials Project"}], "energy_above_that_mixture_meV_per_atom": -52}, "structure": {"cell": {"a": 6.295}, "sites": [["Mg", "4a", 0, 0, 0], ["Pd", "4c", 0.25, 0.25, 0.25], ["Sb", "4b", 0.5, 0.5, 0.5]], "relaxed_in": "r²SCAN", "before_relaxation": {"source": "a calculated one from the Materials Project", "space_group": "F-43m", "cell": {"a": 6.294}, "sites": [["Mg", "4a", 0, 0, 0], ["Pd", "4c", 0.25, 0.25, 0.25], ["Sb", "4b", 0.5, 0.5, 0.5]]}}, "notes_on_the_results": {"notes": ["The formation energy is relative to hcp Mg, fcc Pd (ferromagnetic in r²SCAN, unlike the real metal; the moments lower it by about 10 meV per atom) and rhombohedral Sb.", "The Mg₃Sb₂ in the mixture lies 21 meV per atom below its usual form, which is in space group P-3m1 (COD 1539534).", "Learned potentials relaxed some other structures of this formula and put them higher, and DFT didn't calculate them. The nearest is in space group Pnma, and is estimated to lie about 130 meV per atom higher.", "The relaxed crystal is itself among the listed phases, one from the Materials Project, and the Materials Project or the COD lists a sample in its space group.", "No lower state came from starting with parallel spins."]}, "run_times": {"relaxation_and_ground_state": ["r²SCAN single point, 4 runs (3 atoms): from 3 s (8×8×8 k-mesh, light settings) to 11 s (8×8×8 k-mesh, spin-polarised, light settings) on 4 vCPUs, summing to 27 s.", "r²SCAN relaxation, 2 runs (3 atoms, 4 steps): 11 s (9×9×9 k-mesh) and 43 s (15×15×15 k-mesh) on 4 vCPUs (Intel Xeon).", "r²SCAN single point with band energies (3 atoms, 9×9×9 k-mesh, bands at 132 k-points): 10 s on 4 vCPUs (Intel Xeon).", "r²SCAN single point with density of states (3 atoms, 13×13×13 k-mesh): 11 s on 4 vCPUs (Intel Xeon).", "r²SCAN+SOC single point with density of states (3 atoms, 13×13×13 k-mesh): 18 s on 16 vCPUs (Intel Xeon).", "Together these used 12 vCPU-minutes."]}}